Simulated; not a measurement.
{"formula": "VIrAl2", "space_group": "P4/mmm", "property": "orbital make-up of the electronic states", "method": {"name": "r²SCAN, with Löwdin's projections of the states", "program": "our DFT code", "known_error": "In our tests on 61 crystals, our DFT code and VASP agreed within 0.05 eV on a centre and 1 point on a share nine times in ten, but another choice of orbitals often changes a share by 10 to 60% of itself, and typically moves a centre by 0.1 eV, or by 0.3 for an early metal's d and 0.7 for a metal's p."}, "notes": ["Our DFT code projects the states on free atoms' orbitals, made orthogonal by Löwdin's method, and our own script averages over energy, so counts and shares are approximate.", "A shell's centre is the mean energy of the middle 80% of its filled states, over all its element's atoms, and its marks are the means around their 10% and 90% points. Its count includes its share of the bonds, so a formally empty shell has one too.", "Energies are from the Fermi level, and states are counted down to −12 eV, or −17 for V 3d and Al 3p. A shell may have gaps between its marks, so its centre is a mean and needn't be a level. Weight in a distant band can pull a mark far out, and the centre too.", "Densities of states are of both spins, and are converged to about 5%, except beside narrow peaks and in dips. Those at the Fermi level are averaged over about 0.1 eV, so beside a steep edge they take in its tail.", "The rest of the states lies in shells that aren't named, such as most elements' outer s, or in no orbital, as between the atoms. Most metals' empty p shells aren't projected on, so their neighbours' counts and shares take in part of that weight.", "These states are calculated without spin–orbit coupling, which would split Ir 5d."], "caution": "The crystal's structure or ground state is in some doubt; see the notes after the results.", "values": {"filled_shells": {"V 3d": {"electrons_per_atom": 4.0, "centre_eV": -1.69, "lower_mark_eV": -4.0, "upper_mark_eV": -0.4}, "Ir 5d": {"electrons_per_atom": 8.2, "centre_eV": -3.9, "lower_mark_eV": -6.6, "upper_mark_eV": -1.8}, "Al 3p": {"electrons_per_atom": 2.2, "centre_eV": -4.44, "lower_mark_eV": -8.3, "upper_mark_eV": -1.5}}, "states_at_the_fermi_level_per_eV_per_atom": 0.62, "mean_states_per_eV_per_atom_in_ranges_from_the_fermi_level": {"−1.5 to 0 eV": 0.57, "−0.3 to 0 eV": 0.44, "0 to 0.3 eV": 0.46, "0 to 1.5 eV": 0.57}, "shares_at_the_fermi_level_percent": {"V 3d": 67, "Al 3p": 14, "Ir 5d": 11, "the rest": 8}, "states_at_the_fermi_level_per_eV_per_atom_of_its_element": {"V 3d": 1.67, "Ir 5d": 0.27, "Al 3p": 0.18}}, "structure": {"cell": {"a": 2.948, "c": 6.512}, "sites": [["V", "1a", 0, 0, 0], ["Ir", "1b", 0, 0, 0.5], ["Al", "2h", 0.5, 0.5, 0.2669]], "relaxed_in": "r²SCAN", "starting_structure": "a calculated one from the Alexandria database"}, "ground_state": {"method": "r²SCAN", "program": "our DFT code", "energy_above_hull_meV_per_atom": 119, "magnetic_order": "antiferromagnetic"}, "notes_on_the_results": {"notes": ["Within 1.5 eV of the Fermi level the density of states, per eV and atom and averaged over about 0.1 eV, is highest (1.43) at −1.40 eV. It stays above half of that from −1.63 to −1.18 eV, which reaches beyond those 1.5 eV. Within 1.5 eV of the Fermi level it is lowest (0.29) at +0.40 eV.", "The remaining notes are on the crystal's structure and ground state.", "Only some starts reach its moments, and DFT often gives such a metal moments that the real one lacks, so this one's may not be real."]}, "run_times": {"this_property": ["Our DFT code, r²SCAN single point with density of states (8 atoms, 9×9×9 k-mesh, 17×17×17 k-mesh for the density of states, spin-polarised): 26 s on 16 vCPUs (Intel Xeon)."]}}